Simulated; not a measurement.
{"formula": "NiRh2Al3", "space_group": "P4/mmm", "property": "relaxed structure and formation energy", "method": {"name": "r²SCAN", "program": "dft", "known_error": "On alloys and other crystals with few anions or none in our tests, it missed measured formation enthalpies by 0.05 eV per atom and volumes by 1.5% on average. Its competing phases and elements may have used any of our builds. Put on one zero, their energies agreed within 0.13 meV per atom in nine of ten, but about one magnetic run in fifty ended in another state."}, "notes": ["A learned potential took the relaxation's first steps, and DFT finished it. No distortion of lower symmetry was looked for, except any that an order of spins or orbitals brings, so the crystal may be unstable against one.", "The hull is built from a list of measured and predicted phases of these elements, in the same method. Most of those were relaxed by a learned potential and then loosely by DFT, which in a few left the potential's cell as it was.", "In our tests the cohesive energies of 22 transition metals missed by 0.4 eV per atom on average, and a compound carries its elements' errors in proportion.", "The states at the Fermi level are averaged over about 0.1 eV.", "A label such as Al1 counts that element's sites, in the structure's order.", "The formation energy is relative to ferromagnetic fcc Ni, fcc Rh and fcc Al.", "Our list of phases has no other structure of this formula, so none was compared."], "values": {"formation_energy_eV_per_atom": -0.985, "energy_above_hull_meV_per_atom": 18, "cohesive_energy_eV_per_atom": 5.37, "band_gap_eV": 0.0, "states_at_fermi_level_per_eV_per_atom": 0.43, "unenhanced_sommerfeld_coefficient_mJ_per_K2_per_mol_of_atoms": 1.01, "density_g_per_cm3": 7.5, "volume_Å3_per_atom": 12.75, "magnetic_order": "none", "dimensions_of_bonding": 3, "is_polar": false, "nearest_neighbours_Å": {"Ni–Al": 2.5, "Rh–Al": 2.57}, "neighbours": {"Ni": "8 Al at 2.50 Å and 2 Rh at 2.86 Å", "Rh": "8 Al (4 at 2.57 and 4 at 2.58 Å), 1 Ni at 2.86 Å and 5 Rh (4 at 2.96 and 1 at 3.00 Å)", "Al1": "8 Rh at 2.58 Å and 6 Al (4 at 2.96 and 2 at 3.00 Å)", "Al2": "4 Ni at 2.50 Å, 4 Rh at 2.57 Å and 6 Al (1 at 2.73, 4 at 2.96 and 1 at 3.00 Å)"}, "shortest_distances_of_other_pairs_Å": {"Ni–Ni": 2.96}, "lowest_mixture_of_other_formulas": [{"formula": "RhAl", "space_group": "Pm-3m", "share_of_atoms": 0.667, "formation_energy_eV_per_atom": -1.167, "structure_is_from": "the Materials Project"}, {"formula": "NiAl", "space_group": "Pm-3m", "share_of_atoms": 0.333, "formation_energy_eV_per_atom": -0.676, "structure_is_from": "the Materials Project"}], "energy_above_that_mixture_meV_per_atom": 18}, "structure": {"cell": {"a": 2.96, "c": 8.731}, "sites": [["Ni", "1a", 0, 0, 0], ["Rh", "2g", 0, 0, 0.3281], ["Al", "1d", 0.5, 0.5, 0.5], ["Al", "2h", 0.5, 0.5, 0.1564]], "relaxed_in": "r²SCAN", "before_relaxation": {"source": "a calculated one from the Alexandria database", "space_group": "P4/mmm", "cell": {"a": 2.963, "c": 8.978}, "sites": [["Ni", "1a", 0, 0, 0], ["Rh", "2g", 0, 0, 0.3286], ["Al", "1d", 0.5, 0.5, 0.5], ["Al", "2h", 0.5, 0.5, 0.1574]]}}, "notes_on_the_results": {"notes": ["The relaxed crystal is itself among the listed phases, one from Alexandria.", "No lower state came from starting with parallel or opposed spins."]}, "run_times": {"relaxation_and_ground_state": ["The learned potential PET-OMat, first guess at the structure, which DFT may not use (6 atoms): 9 s on 4 vCPUs (AMD EPYC).", "r²SCAN single point, 11 runs: from 4 s (6 atoms, 392 k-points, light settings) to 17 s (12 atoms, 196 k-points, spin-polarised, light settings) on 4 vCPUs (AMD EPYC), summing to 1.7 min.", "r²SCAN relaxation (6 atoms, 486 k-points, 6 steps): 13 s on 4 vCPUs (AMD EPYC).", "r²SCAN single point with band energies (6 atoms, 588 k-points, bands at 256 k-points): 9 s on 4 vCPUs (AMD EPYC).", "Together these used 8.9 vCPU-minutes."]}}